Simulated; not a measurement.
{"formula": "NiSn6Bi", "space_group": "C2/m", "property": "electric field gradients and quadrupole couplings", "method": {"name": "r²SCAN", "program": "dft", "known_error": "In our tests on 74 crystals, 83 quadrupole couplings of various elements lay typically 10% from the measured ones, and within 25% four times in five, though small ones can be far off."}, "notes": ["The gradients are for atoms at rest. Vzz is the tensor's principal value of largest size. A coupling is the size of eQVzz/h, for the isotope's tabulated quadrupole moment Q (Stone, IAEA, INDC(NDS)-0833, 2021, and for Bi arXiv:2503.19488). A site's number counts its element's sites in the structure's order. The gradients are calculated with harder PAW data than usual, which can change the gradients at elements other than Bi by about a tenth.", "Spin–orbit coupling is left out, which can move the gradients at and beside Sn and Bi. In our tests it moved some heavy elements' by next to nothing, and Bi's in Bi₂Se₃ by over half.", "The remaining notes are on the crystal's structure and ground state.", "r²SCAN puts grey tin, the reference for Sn, about 0.1 eV per atom too far below white tin, the metal (against the real difference in Mehl et al., arXiv:2010.07168). So a metal's formation energy can be about 0.1 eV too high for each Sn atom, as our fit to measured intermetallics also finds, with a wide scatter. That changes its energy above the hull only where elemental Sn is a competing phase."], "caution": "Some of these results are doubtful; see the notes after them.", "structure": {"cell": {"a": 13.939, "b": 9.435, "c": 9.712, "beta": 133.53}, "sites": [["Ni", "4e", 0.25, 0.25, 0], ["Sn", "4i", 0.1004, 0, 0.2287], ["Sn", "4i", 0.2006, 0, 0.0419], ["Sn", "8j", 0.0346, 0.3429, 0.8849], ["Sn", "8j", 0.1409, 0.1566, 0.6773], ["Bi", "4f", 0.25, 0.25, 0.5]], "relaxed_in": "r²SCAN", "starting_structure": "a calculated one from the Alexandria database"}, "values": {"sites": {"Ni": {"Vzz_1e21_V_per_m2": null}, "Sn1": {"Vzz_1e21_V_per_m2": -16.3, "asymmetry": 0.57}, "Sn2": {"Vzz_1e21_V_per_m2": 20.9, "asymmetry": 0.76}, "Sn3": {"Vzz_1e21_V_per_m2": -16.5, "asymmetry": 0.92}, "Sn4": {"Vzz_1e21_V_per_m2": 16.7, "asymmetry": 0.99}, "Bi": {"Vzz_1e21_V_per_m2": 24.6, "asymmetry": 0.61, "Vzz_axis": "at 40° to its shortest bond (to Sn)", "isotope": "209Bi", "quadrupole_coupling_size_MHz": 251, "highest_NQR_line_MHz": 40.6}}}, "ground_state": {"method": "r²SCAN", "program": "dft", "energy_above_hull_meV_per_atom": 142, "magnetic_order": "none"}, "notes_on_the_results": {"notes": ["In 10²¹ V/m², Vzz comes out as −0.37 (asymmetry 0.40) at Ni. That isn't given as a value, since it changes much with the k-points.", "By Löwdin's projections, Bi's p orbital along the axis of Vzz holds 0.99 electrons, and the two across it 1.10 each on average. These counts move charge from anions to cations, so they compare only between sites with like neighbours, and to about 0.03 electron. In our tests an imbalance of under 0.2 electron followed the gradient poorly.", "At Sn1, Sn2, Sn3 and Sn4, a coarser mesh of k-points may change the gradient by up to a quarter, or by 0.04 × 10²¹ V/m² where it is small.", "Where the asymmetry is near 1, Vzz's sign and axis say little."]}, "run_times": {"this_property": ["r²SCAN single point with electric field gradients, 2 runs (16 atoms, 800 eV cutoff): 2.2 min (192 k-points) and 4.7 min (448 k-points) on 16 vCPUs (Intel Xeon).", "r²SCAN single point (16 atoms, 192 k-points): 73 s on 16 vCPUs (Intel Xeon).", "Together these used 2.2 vCPU-hours."]}}